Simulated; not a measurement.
{"formula": "LaFeGe2", "space_group": "P-1", "property": "altermagnetism and spin splitting", "method": {"name": "r²SCAN", "program": "dft", "known_error": "Its classing of a given order agreed with a second analysis for all 137 antiferromagnets in our tests, so it is as sure as the calculated order and structure."}, "notes": ["These values belong to the calculated collinear order, which may well not be the real one, and another order would have others.", "The remaining notes are on the crystal's structure and ground state.", "r²SCAN puts the magnetic metals Cr, Fe and Co too low in energy beside many of their compounds, so one that has been made can seem unstable, most of all where that element is among its competing phases.", "A non-collinear magnetic order, of which none was calculated, may be lower.", "r²SCAN can give a metal moments that are too large, or that the real one lacks, and can choose the wrong order."], "values": {"is_altermagnet": false, "largest_spin_moment_within_a_sphere_μB": 2.41}, "structure": {"cell": {"a": 4.326, "b": 4.471, "c": 8.642, "alpha": 104.27, "beta": 90.05, "gamma": 90.25}, "sites": [["La", "2i", 0.2481, 0.1146, 0.2102], ["Fe", "2i", 0.2233, 0.3611, 0.6244], ["Ge", "2i", 0.2462, 0.4507, 0.909], ["Ge", "2i", 0.2699, 0.7862, 0.5003]], "relaxed_in": "r²SCAN", "starting_structure": "a calculated one from the Alexandria database"}, "ground_state": {"method": "r²SCAN", "program": "dft", "energy_above_hull_meV_per_atom": 45, "magnetic_order": "antiferromagnetic"}, "notes_on_the_results": {"notes": ["In the calculated order, spins are parallel out to 3.35 Å, and opposed in all of the Fe–Fe pairs at 3.63 Å and in all at 3.91 Å. The real crystal's pattern can be another.", "It isn't an altermagnet, since a translation takes one spin's atoms to the other's, which makes the two spins' bands the same at every k-point. None of the orders that were searched is one.", "The remaining notes are on the crystal's structure and ground state.", "The crystal's relaxation began in space group P2_1/m with 8 atoms in the primitive cell, and didn't keep that symmetry."]}}